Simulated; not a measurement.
{"formula": "BeTe", "space_group": "P6_3mc", "property": "point defect", "of": {"defect": "I on Te's site"}, "method": {"name": "r²SCAN supercell at one k-point, searched from several starting structures in PBEsol, corrected for its size, and set against HSE06's band edges", "program": "VASP 6.6.1, with our DFT code for the band edges and the permittivity, and pydefect 0.10.1 for the correction"}, "notes": ["Charges from +1 to −1 were calculated, in a supercell of 48 atoms whose images lie 10.3 Å apart. There, at one mean-value k-point, away from Γ, VASP relaxed ten defect structures with PBEsol, and then, with r²SCAN, the best at each charge that the defect held. A relaxation stops, often at its first step in the second functional, once it is predicted to gain under 4 meV more in the first or 8 meV in the second, and that gain is counted. One that runs out of steps may have up to 50 meV left. The size correction (after Kumagai and Oba) uses a static permittivity of 7.9 to 8.3 by axis.", "The band edges are HSE06's, by our DFT code, 2.9 eV apart. Aligned by the mean electrostatic potential, HSE06's valence-band top lies 0.28 eV below r²SCAN's, and its conduction-band bottom 0.07 eV above r²SCAN's, whose gap is 2.57 eV with the supercell's settings. These values leave out spin–orbit coupling, which narrows the ground state's gap by 0.29 eV. Unless it is said below, a deep level stays put while those edges move, so its depth changes by that edge's shift.", "Only the nearest neighbours are listed, so longer bonds may be left out.", "The remaining notes are on the crystal's structure and ground state.", "The gap in r²SCAN is typically 20 to 30% too narrow, by our tests.", "With spin–orbit coupling a gap in r²SCAN is usually too narrow, so it needn't be nearer the real one than the gap without."], "caution": "Some of these results are doubtful; see the notes after them.", "structure": {"cell": {"a": 3.987, "c": 6.582}, "sites": [["Be", "2b", "1/3", "2/3", 0], ["Te", "2b", "1/3", "2/3", 0.3736]], "relaxed_in": "r²SCAN", "starting_structure": "a calculated one from the Materials Project"}, "values": {"stable_charges": null, "transition_levels": null, "formation_energy_with_fermi_level_at_valence_band_top_eV": null, "formation_energy_with_fermi_level_in_mid_gap_eV": null}, "ground_state": {"method": "r²SCAN", "program": "our DFT code", "energy_above_hull_meV_per_atom": 6, "magnetic_order": "none"}, "notes_on_the_results": {"notes": ["The defect's levels aren't settled, since at a charge of −1 the whole cell rearranged. Started from the same rearrangement, the perfect supercell gains nothing that matters in PBEsol, so the rearrangement is the defect's own, and reaches too far for this cell.", "The study goes on without counting those runs of the defect, so none of the numbers below is settled. As the Fermi level rises through the gap, the defect's charge goes from +1 to 0. (+1/0) lies 2.53 eV above the valence-band top and 0.39 eV below the conduction-band bottom. A missing state could only deepen the donor level.", "At a charge of +1, it has 4 Be at 2.60 to 2.62 Å, where Te had 4 Be at 2.45 Å. At a charge of 0, with one unpaired electron and 49% of the atoms' spin on one Be, it has 3 Be at 2.54 Å, where Te had 4 Be at 2.45 Å (of which 1 Be is now 3.62 Å away), and one Be atom has moved 1.1 Å away from the defect's site.", "Formation energy, not settled: 1.59 eV with the Fermi level in mid-gap (0.14 eV at the valence-band top and 2.67 eV at the conduction-band bottom), under the conditions of growth that favour the defect most, with chemical potentials, counted from the elements at 0 K, of −1.06 eV for I and −0.92 eV for Te, in equilibrium with elemental Be and I₂ gas at 1000 K and 1 bar.", "At a charge of 0 the defect can capture a hole from the valence-band top, which frees 2.53 eV. Its luminescence isn't settled, since its levels aren't, so these numbers are only for information. The atoms then move, by 3.2 amu^½ Å in mass-weighted distance, and give 0.63 eV to phonons, so the emission peaks at 1.90 eV. By the forces that set off that motion, the phonons' mean energy is 28 meV, and so the Huang–Rhys factor is 23. That makes the band 0.31 eV wide at half its height in the cold, and 0.44 eV at 300 K. The two states' parabolas cross 1.4 eV up, which is the classical barrier to capture without light. Any error in HSE06's gap passes into these energies.", "At a charge of −1 at least one starting structure didn't settle, or rearranged the whole cell, and is left out.", "These further numbers aren't settled. Another state at a charge of −1 isn't counted, since the whole cell rearranged. If it is counted, then by r²SCAN's own states, at +1, 0 and −1, (+1/−1) lies 0.95 eV below the conduction-band bottom.", "The remaining notes are on the crystal's structure and ground state.", "The crystal lies 6 meV per atom above another structure of this formula, one from the Materials Project in space group F-43m."], "on_the_method": {"known_error": "Twenty donors' levels were 0.15 eV from measured ones on average, but the seven deeper than 0.1 eV were 0.4 off and the worst 1.4; formation energies were 0.5 eV off for Schottky and Frenkel pairs, nearly all in halides, and a like calculation of neutral oxygen vacancies was 0.8 eV off."}}, "run_times": {"this_property": ["Our DFT code, r²SCAN single point (4 atoms, 144 k-points): 3 s on 4 vCPUs (AMD EPYC).", "Our DFT code, HSE06 single point (4 atoms, 144 k-points): 9 s on 16 vCPUs (AMD EPYC).", "Our DFT code, r²SCAN single point with band energies (4 atoms, 320 k-points, bands at 4 k-points): 8 s on 4 vCPUs (AMD EPYC).", "Our DFT code, r²SCAN DFPT Γ-point phonons, permittivity and Born charges with their ground state (4 atoms, 144 k-points, 600-point k-mesh for the density and further k-points of its own for the field's response): 31 s on 4 vCPUs (AMD EPYC).", "pydefect, finite-size charge corrections, 13 runs: 2 to 4 s each on 4 vCPUs (AMD EPYC), summing to 32 s.", "Its runs, timed or not, include those on the perfect crystal, and any on an element, but not those behind its hull of competing phases."]}}